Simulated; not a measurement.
{"formula": "LaPd7Bi2", "space_group": "I4/mmm", "property": "relaxed structure and formation energy", "method": {"name": "r²SCAN", "program": "dft", "known_error": "On compounds other than oxides and halides in our tests, it missed measured formation enthalpies by 0.06 eV per atom and volumes by 1.6% on average. Its competing phases and elements may have used any of our builds. Put on one zero, their energies agreed within 0.13 meV per atom in nine of ten, but about one magnetic run in fifty ended in another state."}, "notes": ["A learned potential took the relaxation's first steps, and DFT finished it. No distortion of lower symmetry was looked for, except any that an order of spins or orbitals brings, so the crystal may be unstable against one.", "The values with spin–orbit coupling rest on a further run, with no atom moved. All the others leave it out. In our tests on four compounds of Pb, formation energies lay 0.12 eV per atom below measured enthalpies on average without the coupling, and 0.03 below with it.", "The hull is built from a list of measured and predicted phases of these elements, in the same method. Most of those were relaxed by a learned potential and then loosely by DFT, which in a few left the potential's cell as it was.", "In our tests the cohesive energies of 22 transition metals missed by 0.4 eV per atom on average, and a compound carries its elements' errors in proportion.", "Without spin–orbit coupling, which lowers free atoms of Tl, Pb, Bi and Po, the cohesive energy is too high.", "The states at the Fermi level are averaged over about 0.1 eV.", "A label such as Pd1 counts that element's sites, in the structure's order.", "The formation energy is relative to double hcp La, fcc Pd (ferromagnetic in r²SCAN, unlike the real metal; the moments lower that metal by about 10 meV per Pd atom) and rhombohedral Bi.", "Our list of phases has no other structure of this formula, so none was compared."], "values": {"formation_energy_eV_per_atom": -0.408, "energy_above_hull_meV_per_atom": 90, "cohesive_energy_eV_per_atom": 4.13, "band_gap_eV": 0.0, "states_at_fermi_level_per_eV_per_atom": 0.34, "unenhanced_sommerfeld_coefficient_mJ_per_K2_per_mol_of_atoms": 0.8, "density_g_per_cm3": 10.79, "volume_Å3_per_atom": 20.03, "magnetic_order": "none", "formation_energy_with_spin_orbit_eV_per_atom": -0.374, "band_gap_with_spin_orbit_eV": 0.0, "states_at_fermi_level_with_spin_orbit_per_eV_per_atom": 0.35, "dimensions_of_bonding": 3, "is_polar": false, "nearest_neighbours_Å": {"Pd–Bi": 2.78, "La–Pd": 2.9}, "neighbours": {"La": "12 Pd (4 at 2.90 and 8 at 2.98 Å) [cuboctahedron]", "Pd1": "4 La at 2.90 Å and 8 Pd at 2.98 Å [cuboctahedron]", "Pd2": "4 Bi at 2.80 Å and 4 Pd at 2.90 Å", "Pd3": "2 Bi at 2.78 Å, 6 Pd (4 at 2.90 and 2 at 2.98 Å) and 2 La at 2.98 Å", "Bi": "8 Pd (4 at 2.78 and 4 at 2.80 Å) [distorted cube]"}, "lowest_mixture_of_other_formulas": [{"formula": "La2Pd9Bi", "space_group": "Amm2", "share_of_atoms": 0.6, "formation_energy_eV_per_atom": -0.647, "structure_is_from": "our own calculations"}, {"formula": "Pd5Bi2", "space_group": "C2/m", "share_of_atoms": 0.233, "formation_energy_eV_per_atom": -0.256, "structure_is_from": "the Materials Project"}, {"formula": "PdBi", "space_group": "P6_3/mmc", "share_of_atoms": 0.167, "formation_energy_eV_per_atom": -0.298, "structure_is_from": "the Materials Project"}], "energy_above_that_mixture_meV_per_atom": 90}, "structure": {"cell": {"a": 4.104, "c": 23.785}, "sites": [["La", "2a", 0, 0, 0], ["Pd", "2b", 0, 0, 0.5], ["Pd", "4d", 0, 0.5, 0.25], ["Pd", "8g", 0, 0.5, 0.0909], ["Bi", "4e", 0, 0, 0.3304]], "relaxed_in": "r²SCAN", "before_relaxation": {"source": "a calculated one from the Alexandria database", "space_group": "I4/mmm", "cell": {"a": 4.135, "c": 24.008}, "sites": [["La", "2a", 0, 0, 0], ["Pd", "2b", 0, 0, 0.5], ["Pd", "4d", 0, 0.5, 0.25], ["Pd", "8g", 0, 0.5, 0.0907], ["Bi", "4e", 0, 0, 0.3303]]}}, "notes_on_the_results": {"notes": ["No lower state came from starting with parallel or opposed spins."]}, "run_times": {"relaxation_and_ground_state": ["The learned potential PET-MAD, first guess at the structure, which DFT may not use (10 atoms): 13 s on 4 vCPUs (Intel Xeon).", "r²SCAN single point, 9 runs: from 10 s (10 atoms, 200 k-points, light settings) to 30 s (20 atoms, 72 k-points, spin-polarised, light settings) on 4 vCPUs, summing to 2.6 min.", "r²SCAN single point, 2 runs (20 atoms, spin-polarised, light settings): 19 s (72 k-points) and 24 s (100 k-points) on 16 vCPUs (AMD EPYC).", "r²SCAN relaxation, 2 runs (10 atoms): 9 s (243 k-points, 5 steps) and 14 s (576 k-points, 4 steps) on 16 vCPUs.", "r²SCAN single point with band energies (10 atoms, 256 k-points, bands at 106 k-points): 7 s on 16 vCPUs (AMD EPYC).", "r²SCAN single point with density of states (10 atoms, 147 k-points, 1,176-point k-mesh for the density of states): 13 s on 16 vCPUs (AMD EPYC).", "r²SCAN+SOC single point with density of states (10 atoms, 147 k-points, 1,176-point k-mesh for the density of states): 27 s on 16 vCPUs (AMD EPYC).", "Together these used 42 vCPU-minutes."]}}